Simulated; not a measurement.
{"formula": "MgCrSe2", "space_group": "P4/mmm", "property": "phonon spectrum", "method": {"name": "harmonic phonons by finite displacements in r²SCAN", "program": "The DFT code for the forces and phonopy 4.13 for the interpolation, with our own scripts for the force constants and sums", "known_error": "In our tests on crystals that r²SCAN makes magnetic metals, the highest optical frequency at Γ, without any longitudinal shift, was typically 4% from the measured one and at worst 19% (12 crystals), but it gave a stable ferromagnet (hcp Co) a large imaginary mode in two programs."}, "notes": ["The force constants are from frozen waves at 6 distinct wavevectors, on a superlattice that is at least 7 Å across.", "The electrons are smeared by 0.15 eV, which weakens any anomaly that comes from the Fermi surface.", "On a superlattice under 10 Å across the displacements may be off by 5% or more, since it has few of the long waves on which they rest.", "The sums over the modes are given whether or not the crystal survives to each temperature, and leave out anharmonicity, thermal expansion, the electrons' part and the spins' part.", "The k-points can move a metal's low modes far: in our tests a denser mesh raised one by half in one metal, and made a large imaginary one real in another.", "An instability that the Fermi surface causes between the calculated wavevectors could be missed, as could a weak one to a uniform strain.", "The Debye temperature is that of a Debye spectrum with the same mean frequency, and can lie far from the usual one, which rests on the sound waves.", "The dispersion's lines are in the reciprocal axes of the conventional cell, and run from Γ up to the wave that doubles the primitive cell. A point with * is interpolated, which is least sure for the lowest branches, and can make a real mode imaginary. On a superlattice under 10 Å across, a low mode with * can be off by half or more, as one was in our test of HfVGe.", "The remaining notes are on the crystal's structure and ground state.", "Without a U, r²SCAN can turn an insulating sulfide or selenide with moments into a metal, as r²SCAN did GaV₄S₈ in our tests, though most such metals had no gap in HSE06 either.", "r²SCAN can give a metal moments that are too large, or that the real one lacks, and can choose the wrong order.", "r²SCAN puts the magnetic metals Cr, Fe and Co too low in energy beside many of their compounds, so this crystal's energy above the hull may be too high."], "caution": "The crystal's structure or ground state is in some doubt; see the notes after the results.", "values": {"has_imaginary_modes": false, "highest_frequency_cm-1": 299, "optical_frequencies_at_gamma_cm-1": [82, 82, 120, 183, 185, 185, 217, 217, 232], "frequencies_at_zone_boundary_cm-1": {"Z": [67, 67, 70, 70, 116, 141, 184, 184, 195, 216, 216, 233], "M": [73, 73, 80, 85, 119, 119, 180, 180, 185, 226, 236, 236], "R": [94, 102, 115, 123, 145, 157, 161, 164, 186, 200, 257, 299], "A": [97, 97, 113, 116, 116, 154, 169, 178, 178, 223, 236, 236], "X": [98, 102, 104, 116, 130, 157, 161, 180, 190, 196, 228, 279]}, "dispersion_cm-1": {"(ζ, 0, 0)": {"ζ = 0": [0, 0, 0, 82, 82, 120, 183, 185, 185, 217, 217, 232], "ζ = 1/8*": [31, 33, 50, 88, 103, 120, 182, 182, 185, 214, 225, 231], "ζ = 1/4*": [59, 64, 88, 102, 117, 141, 173, 181, 183, 208, 230, 247], "ζ = 3/8*": [83, 90, 112, 115, 117, 161, 162, 180, 185, 200, 229, 269], "ζ = 1/2": [98, 102, 104, 116, 130, 157, 161, 180, 190, 196, 228, 279]}, "(ζ, ζ, 0)": {"ζ = 0": [0, 0, 0, 82, 82, 120, 183, 185, 185, 217, 217, 232], "ζ = 1/8*": [31, 42, 75, 97, 114, 119, 177, 182, 186, 216, 228, 231], "ζ = 1/4*": [54, 70, 110, 117, 126, 141, 162, 182, 186, 219, 229, 242], "ζ = 3/8*": [69, 81, 94, 99, 122, 139, 170, 182, 184, 226, 230, 241], "ζ = 1/2": [73, 73, 80, 85, 119, 119, 180, 180, 185, 226, 236, 236]}, "(0, 0, ζ)": {"ζ = 0": [0, 0, 0, 82, 82, 120, 183, 185, 185, 217, 217, 232], "ζ = 1/8*": [21, 21, 38, 81, 81, 129, 182, 185, 185, 217, 217, 232], "ζ = 1/4*": [41, 41, 72, 80, 80, 147, 182, 184, 184, 217, 217, 232], "ζ = 3/8*": [57, 57, 76, 76, 100, 149, 184, 184, 189, 217, 217, 233], "ζ = 1/2": [67, 67, 70, 70, 116, 141, 184, 184, 195, 216, 216, 233]}}, "density_of_states": {"bin_width_cm-1": 20, "percent_of_modes": [0, 1, 2, 5, 12, 13, 11, 7, 17, 8, 5, 11, 6, 2, 1]}, "mean_frequency_cm-1": 157, "mean_frequency_by_element_cm-1": {"Mg": 214, "Cr": 154, "Se": 130}, "debye_temperature_of_the_mean_frequency_K": 301, "widest_gap_cm-1": 0, "zero_point_energy_meV_per_atom": 29.2, "vibrational_free_energy_meV_per_atom": {"50 K": 29, "100 K": 25, "200 K": 5, "298 K": -25, "600 K": -162, "1000 K": -404}, "vibrational_entropy_J_per_K_mol_atoms": {"50 K": 3.2, "100 K": 11.5, "200 K": 25.3, "298 K": 34.5, "600 K": 51.4, "1000 K": 64.0}, "isochoric_heat_capacity_J_per_K_mol_atoms": {"50 K": 7.4, "100 K": 16.5, "200 K": 22.2, "298 K": 23.7, "600 K": 24.6, "1000 K": 24.8}, "isochoric_specific_heat_at_298_K_J_per_g_K": 0.404, "mean_on_site_force_constant_N_per_m": {"Mg": 69, "Cr": 78, "Se": 88}, "rms_displacement_along_one_axis_at_298_K_Å": {"Mg": 0.103, "Cr": 0.098, "Se": 0.093}, "rms_displacement_along_one_axis_at_0_K_Å": {"Mg": 0.06, "Cr": 0.049, "Se": 0.043}, "rms_displacement_by_axis_at_298_K_Å": {"Mg": {"c": 0.105, "perpendicular to c": 0.102}, "Cr": {"c": 0.093, "perpendicular to c": 0.1}, "Se": {"c": 0.091, "perpendicular to c": 0.094}}}, "structure": {"cell": {"a": 3.815, "c": 5.395}, "sites": [["Mg", "1a", 0, 0, 0], ["Cr", "1d", 0.5, 0.5, 0.5], ["Se", "1b", 0, 0, 0.5], ["Se", "1c", 0.5, 0.5, 0]], "relaxed_in": "r²SCAN", "starting_structure": "a calculated one from the Alexandria database"}, "ground_state": {"method": "r²SCAN", "program": "dft", "energy_above_hull_meV_per_atom": 27, "magnetic_order": "antiferromagnetic"}, "notes_on_the_results": {"notes": ["The zone's boundary is listed only where a wave doubles the cell. The softest mode there has 60% of its kinetic energy on Se and 40% on Cr, and moves the atoms mostly perpendicular to c.", "The spectrum has no gap wider than 6 cm⁻¹.", "The forces are those of its calculated antiferromagnetic order at 0 K.", "The remaining notes are on the crystal's structure and ground state.", "The Cr ions lie on a symmetry axis and, by a rough count from the net moment, may have their d level partly filled, and no run started from a Jahn–Teller distortion that alternates from ion to ion. So r²SCAN could have missed a gap that needs such a distortion, or an order of the orbitals or charges."]}, "run_times": {"this_property": ["r²SCAN single point, 19 runs (spin-polarised): from 8 s (8 atoms, 864 k-points) to 2.8 min (16 atoms, 432 k-points) on 16 vCPUs, summing to 22 min.", "phonopy, phonon spectrum and thermal properties from given force constants (4 atoms): 1 s on 4 vCPUs (AMD EPYC).", "phonopy, phonon density of states from given force constants (4 atoms): 1 s on 4 vCPUs (AMD EPYC).", "phonopy, phonon dispersion from given force constants (4 atoms): 1 s on 4 vCPUs (AMD EPYC).", "Together these used 5.9 vCPU-hours."]}}